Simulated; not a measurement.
{"formula": "CrCo2ZnN", "space_group": "P4/mmm", "property": "magnetocrystalline anisotropy and orbital moments", "method": {"name": "r²SCAN with spin–orbit coupling, in the projected form, by second variation, summed by tetrahedra, without the spins' canting", "program": "dft", "known_error": "On 20 ferromagnetic metals in our tests, given their measured structures and orders, it had the measured easy direction for 16 and the anisotropy constant within a factor of two for 10, but another order can reverse its sign. r²SCAN has no unique form for spins that can tilt. On 60 random magnets with small cells, in the DFT code but with smearing, older PAW data and coarser k-meshes, the spin–orbit part in its multicollinear form, which we trust less, differed from the projected form's by a median of 21%, and had the other sign for 6."}, "notes": ["The anisotropy is for 0 K, and includes the dipolar energy. We haven't tested the orbital moments against measurements.", "The remaining notes are on the crystal's structure and ground state.", "r²SCAN can give a metal moments that are too large, or that the real one lacks, and can choose the wrong order.", "r²SCAN puts the magnetic metals Cr, Fe and Co too low in energy beside many of their compounds, so this crystal's energy above the hull may be too high."], "structure": {"cell": {"a": 3.758, "c": 3.78}, "sites": [["Cr", "1a", 0, 0, 0], ["Co", "2e", 0, 0.5, 0.5], ["Zn", "1c", 0.5, 0.5, 0], ["N", "1b", 0, 0, 0.5]], "relaxed_in": "r²SCAN", "starting_structure": "a calculated one from the Alexandria database"}, "values": {"anisotropy_constant_MJ_per_m3": -2.94, "anisotropy_energy_meV_per_magnetic_atom": -0.33, "easy_plane_at_right_angles_to": "c", "direction_is_clear_of_the_k_point_error": true, "field_that_turns_it_out_of_the_plane_T": 8.4, "spin_magnetisation_T": 0.88, "orbital_moments_μB": {"spins along c": {"Cr": 0.004, "Co": 0.017, "N": -0.004}, "spins along a": {"Cr": 0.006, "Co": 0.046, "N": 0.001}}}, "ground_state": {"method": "r²SCAN", "program": "dft", "energy_above_hull_meV_per_atom": 258, "magnetic_order": "ferromagnetic"}, "notes_on_the_results": {"notes": ["Spin–orbit coupling is added to the collinear state by second variation. In r²SCAN the spin moments within atomic spheres are Cr 1.86, Co 0.96, Zn −0.06, N −0.10 μB. The magnetic atoms are taken to be those of Cr and Co.", "The spins lie in the plane at right angles to c. Along c they cost 0.327 meV per magnetic atom more, so K = −2.94 MJ/m³, to within about 0.02 from the k-points and how they are summed.", "In meV per magnetic atom, the energy along a less that along c is made of −0.329 from spin–orbit coupling in second variation with smearing, −0.005 from removing the smearing and +0.007 from the dipolar fields between the atoms (without a sample's shape). Half the change in each element's spin–orbit energy is Cr −0.072, Co −0.243, Zn −0.008, N −0.001. That splits what two elements cause together equally between them, and would add up to the first part if second order were exact.", "Orbital moments are means over a site's atoms, projected on orthogonalised (Löwdin) atomic orbitals, in second variation, and positive where parallel to the atom's spin.", "As a magnet it has no easy axis, and so no magnetic hardness.", "The dipolar part is summed over the spin density of the run without spin–orbit coupling. It leaves out each atom's field on itself, taking an atom to be all the points that lie nearest to it. With touching spheres as the atoms, it would be +0.001 meV per magnetic atom, in place of +0.007.", "In its projected form, r²SCAN sees the spin density only along the direction that is being tested, so a tilt of the spins away from that direction has no exchange field. Symmetry lets the spins cant when they lie along some of these directions. The projected form leaves out the energy of that canting, which can exceed the whole anisotropy, and reverse its sign.", "The finest k-mesh has 5,488 points. The directions' energies are summed on it by tetrahedra, which have no smearing but converge more slowly with the k-mesh. The density, the spin and orbital moments and the elements' shares have a Gaussian smearing of 0.1 eV. The PAW data and the cutoff, of 561 eV, are the defaults of the DFT code."]}, "run_times": {"this_property": ["r²SCAN single point (5 atoms, 686 k-points, spin-polarised): 12 s on 4 vCPUs (Intel Xeon).", "NumPy and SciPy, dipolar sum over the spin density: 2 s on 4 vCPUs (Intel Xeon).", "r²SCAN single point with force-theorem magnetic anisotropy, continued from the converged state (5 atoms, 686 k-points, 5,488-point k-mesh for the non-self-consistent bands, spin-polarised): 81 s on 4 vCPUs (Intel Xeon).", "Together these used 6.3 vCPU-minutes."]}}